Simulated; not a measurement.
{"formula": "Zr3Ti2Al4", "space_group": "C2/m", "property": "magnetic ordering temperature, exchange couplings and magnons", "method": {"name": "r²SCAN linear response, with a classical Monte Carlo", "program": "The DFT code and UppASD 6.0.2"}, "notes": ["The spins are turned slightly, with all the electrons free to relax, and the energy is mapped on E = −Σ J e·e over pairs of unit vectors, so a positive J favours parallel spins.", "The model leaves out anisotropy, which can hold a collinear order against a small gain.", "The Curie–Weiss temperature is much rougher than an ordering temperature, and can have the wrong sign where couplings compete.", "A coupling's neighbours are the number of such pairs that an atom of its first site has, on average.", "An element's sites are numbered as they come in the structure."], "caution": "Some of these results are doubtful; see the notes after them.", "values": {"neel_temperature_K": null, "mean_field_temperature_K": null, "curie_weiss_temperature_K": -51, "model_keeps_the_order": false, "magnon_bandwidth_meV": null, "mean_spins_with_what_they_induce_μB": {"Ti": 1.0}, "chief_couplings": [{"pair": "Ti–Ti", "distance_Å": 3.54, "neighbours": 2, "spins": "parallel", "J_meV": -4.67}, {"pair": "Ti–Ti", "distance_Å": 5.35, "neighbours": 1, "spins": "opposed", "J_meV": -3.96}, {"pair": "Ti–Ti", "distance_Å": 5.61, "neighbours": 4, "spins": "opposed", "J_meV": -3.61}, {"pair": "Ti–Ti", "distance_Å": 6.25, "neighbours": 1, "spins": "opposed", "J_meV": 2.31}, {"pair": "Ti–Ti", "distance_Å": 6.45, "neighbours": 2, "spins": "parallel", "J_meV": 3.53}, {"pair": "Ti–Ti", "distance_Å": 7.12, "neighbours": 2, "spins": "opposed", "J_meV": 2.13}, {"pair": "Ti–Ti", "distance_Å": 7.41, "neighbours": 2, "spins": "opposed", "J_meV": -1.81}]}, "structure": {"cell": {"a": 10.275, "b": 4.504, "c": 8.54, "beta": 121.24}, "sites": [["Zr", "2a", 0, 0, 0], ["Zr", "4i", 0.3406, 0, 0.3249], ["Ti", "4i", 0.3538, 0, 0.6837], ["Al", "4i", 0.0476, 0, 0.3818], ["Al", "4i", 0.2929, 0, 0.9553]], "relaxed_in": "r²SCAN", "starting_structure": "a calculated one from the Alexandria database"}, "ground_state": {"method": "r²SCAN", "program": "dft", "energy_above_hull_meV_per_atom": 98, "magnetic_order": "antiferromagnetic"}, "notes_on_the_results": {"notes": ["In this calculation it is a metal. The moment on Zr2 (0.28 μB) counts as induced, and not as a spin. Induced moments are by Hirshfeld's partitioning.", "All of one atom's couplings add up to: Ti +19.7 meV. In such a sum each counts as positive where it favours this order. The model fades them out between 12 and 24 Å, and each sum is of the faded ones, though the chief couplings are given whole. In the model, parallel spins lie 16 meV per spin above this order, with the structure held.", "Cooled in UppASD, the model ends in a spiral or canted state, 5.1 meV per spin below this order. That gain is 33.9% of the cooled state's energy. In that state the Ti–Ti pairs at 3.54 Å that are parallel in this order have a mean cosine of −0.56, and the Ti–Ti pairs at 5.61 Å that are opposed in this order have a mean cosine of −0.22.", "In a classical Monte Carlo (UppASD) the cooled state orders at 80 K, against 114 K in mean field. Since that state isn't the collinear order that was calculated, neither of its temperatures is given as a value. Couplings from small turns may not hold so far from the calculated order, so they suggest only that turning some spins would lower it. Moments this small change their size as they turn, which the model leaves out, so the temperatures may be wrong by a factor of two or more.", "The response is on a k-mesh of 324 points, with a smearing of 0.1 eV.", "A metal's distant couplings converge slowly. In our test on 142 metals of up to 16 atoms, by the force theorem, a k-mesh 1.5 times as fine, with the couplings faded out by 36 Å, changed the mean-field temperature by a median 1%. It changed those stiffnesses and magnon speeds that we would give as values by a median 3%, and one in ten by over 14%, and it reversed the order's stability against small turns in 9 of the metals.", "The remaining notes are on the crystal's structure and ground state.", "Only some starts reach its moments, and DFT often gives such a metal moments that the real one lacks, so this one's may not be real."]}, "run_times": {"this_property": ["r²SCAN single point (18 atoms, 48 k-points, spin-polarised, light settings): 18 s on 16 vCPUs (Intel Xeon).", "r²SCAN single point with exchange couplings (18 atoms, 324 k-points, spin-polarised): 42 min on 16 vCPUs (Intel Xeon).", "UppASD, classical Heisenberg Monte Carlo temperature scan with the model's ground state (4 spins and 1,376 couplings per cell, supercells of some thousands of spins): 6.8 min on 2 vCPUs (AMD EPYC).", "Together these used 12 vCPU-hours."]}}